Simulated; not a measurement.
{"formula": "Ba5Pt5Zn2", "space_group": "C2/m", "property": "relaxed structure and formation energy", "method": {"name": "r²SCAN", "program": "our DFT code", "known_error": "On alloys and other crystals with few anions or none in our tests, it missed measured formation enthalpies by 0.05 eV per atom and volumes by 1.5% on average. Its competing phases and elements may have used any of our builds. Put on one zero, their energies agreed within 0.13 meV per atom in nine of ten, but about one magnetic run in fifty ended in another state."}, "notes": ["A learned potential took the relaxation's first steps, and DFT finished it. No distortion of lower symmetry was looked for, except any that an order of spins or orbitals brings, so the crystal may be unstable against one.", "The values with spin–orbit coupling rest on a further run, with no atom moved. All the others leave it out. In our tests on six compounds, our DFT code and VASP differed by 0.01 eV per atom on average in the coupling's effect on the formation energy.", "The hull is built from a list of measured and predicted phases of these elements, in the same method. Most of those were relaxed by a learned potential and then loosely by DFT, which in a few left the potential's cell as it was.", "In our tests the cohesive energies of 22 transition metals missed by 0.4 eV per atom on average, and a compound carries its elements' errors in proportion.", "The states at the Fermi level are averaged over about 0.1 eV.", "A label such as Ba1 counts that element's sites, in the structure's order.", "The formation energy is relative to bcc Ba, fcc Pt and hcp Zn.", "Our list of phases has no other structure of this formula, so none was compared."], "structure": {"cell": {"a": 15.814, "b": 4.289, "c": 12.367, "beta": 127.49}, "sites": [["Ba", "2a", 0, 0, 0], ["Ba", "4i", 0.3222, 0, 0.4165], ["Ba", "4i", 0.3667, 0, 0.1711], ["Pt", "2c", 0, 0, 0.5], ["Pt", "4i", 0.0613, 0, 0.3309], ["Pt", "4i", 0.308, 0, 0.8598], ["Zn", "4i", 0.3877, 0, 0.7305]], "relaxed_in": "r²SCAN", "before_relaxation": {"source": "a calculated one from the Alexandria database", "space_group": "C2/m", "cell": {"a": 16.007, "b": 4.355, "c": 12.458, "beta": 127.8}, "sites": [["Ba", "2a", 0, 0, 0], ["Ba", "4i", 0.3208, 0, 0.4167], ["Ba", "4i", 0.368, 0, 0.1714], ["Pt", "2c", 0, 0, 0.5], ["Pt", "4i", 0.062, 0, 0.3314], ["Pt", "4i", 0.3064, 0, 0.8597], ["Zn", "4i", 0.3874, 0, 0.7313]]}}, "values": {"formation_energy_eV_per_atom": -0.749, "energy_above_hull_meV_per_atom": 67, "cohesive_energy_eV_per_atom": 4.21, "band_gap_eV": 0.0, "states_at_fermi_level_per_eV_per_atom": 0.24, "unenhanced_sommerfeld_coefficient_mJ_per_K2_per_mol_of_atoms": 0.57, "density_g_per_cm3": 8.95, "volume_Å3_per_atom": 27.73, "magnetic_order": "none", "formation_energy_with_spin_orbit_eV_per_atom": -0.697, "band_gap_with_spin_orbit_eV": 0.0, "states_at_fermi_level_with_spin_orbit_per_eV_per_atom": 0.26, "dimensions_of_bonding": 3, "is_polar": false, "nearest_neighbours_Å": {"Pt–Zn": 2.56, "Pt–Pt": 2.79, "Ba–Pt": 3.17}, "neighbours": {"Ba1": "6 Pt (4 at 3.23 and 2 at 3.59 Å) and 4 Zn at 3.41 Å", "Ba2": "7 Pt at 3.17 to 3.58 Å, 3 Zn (1 at 3.35 and 2 at 3.40 Å) and 1 Ba at 3.51 Å", "Ba3": "7 Pt (5 at 3.25 to 3.37 and 2 at 3.89 Å), 1 Zn at 3.29 Å and 3 Ba (1 at 3.51 and 2 at 4.14 Å)", "Pt1": "2 Pt at 2.79 Å (180° apart) and 8 Ba (4 at 3.17 and 4 at 3.89 Å)", "Pt2": "2 Zn at 2.56 Å, 1 Pt at 2.79 Å and 6 Ba at 3.25 to 3.59 Å", "Pt3": "1 Zn at 2.57 Å and 7 Ba at 3.23 to 3.46 Å", "Zn": "3 Pt (2 at 2.56 and 1 at 2.57 Å) and 6 Ba at 3.29 to 3.41 Å"}, "lowest_mixture_of_other_formulas": [{"formula": "BaPt", "space_group": "P6_3/mmc", "share_of_atoms": 0.5, "formation_energy_eV_per_atom": -0.893, "structure_is_from": "the Materials Project"}, {"formula": "BaPtZn", "space_group": "P6_3/mmc", "share_of_atoms": 0.5, "formation_energy_eV_per_atom": -0.738, "structure_is_from": "OQMD"}], "energy_above_that_mixture_meV_per_atom": 67}, "notes_on_the_results": {"notes": ["No lower state came from starting with parallel spins.", "It has no gap, as the valence and conduction bands overlap, by at least 0.68 eV.", "With spin–orbit coupling it has no gap, as the valence and conduction bands overlap by at least 0.65 eV. Without it there is none, as they overlap by at least 0.68 eV. The two overlaps come from different k-points, so a change in them needn't all be the coupling's."]}, "run_times": {"relaxation_and_ground_state": ["The learned potential PET-MAD, first guess at the structure, which DFT may not use (12 atoms): 9 s on 4 vCPUs (Intel Xeon).", "Our DFT code, r²SCAN single point, 2 runs (12 atoms): 27 s (108 k-points, light settings) and 33 s (36 k-points, spin-polarised) on 4 vCPUs (Intel Xeon).", "Our DFT code, r²SCAN single point, 3 runs (12 atoms): from 8 s to 20 s (both of those: 108 k-points, spin-polarised, light settings) on 16 vCPUs, summing to 40 s.", "Our DFT code, r²SCAN relaxation (12 atoms, 120 k-points, 5 steps): 35 s on 16 vCPUs (Intel Xeon).", "Our DFT code, r²SCAN single point with band energies, 3 runs (12 atoms, 135 k-points): from 20 s (bands at 30 k-points) to 25 s (bands at 38 k-points) on 16 vCPUs, summing to 69 s.", "Our DFT code, r²SCAN single point with density of states (12 atoms, 81 k-points, 648-point k-mesh for the density of states): 27 s on 16 vCPUs (Intel Xeon).", "Our DFT code, r²SCAN+SOC single point with density of states (12 atoms, 81 k-points, 648-point k-mesh for the density of states): 2.6 min on 16 vCPUs (Intel Xeon).", "Our DFT code, r²SCAN+SOC single point with band energies (12 atoms, 81 k-points, bands at 12 k-points): 22 s on 16 vCPUs (Intel Xeon).", "Together these used 98 vCPU-minutes."]}}